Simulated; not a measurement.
{"formula": "LaCuGa2", "space_group": "Cmmm", "property": "Bader charges", "method": {"name": "r²SCAN, with Bader's analysis of the density", "program": "our DFT code", "known_error": "In our tests on over 100 crystals, our DFT code's and VASP's mean charges of an element differed by 0.01 e in the median, and by about 0.3 e at most, in perchlorates, where our DFT code's match a calculation with all the electrons."}, "notes": ["Sites are numbered by element in the order of the structure's list, and are given only where an element's atoms differ by 0.05 e or more.", "A Bader charge is not an oxidation state: in a salt it's usually smaller, and in an alloy it also counts how the atoms share the space.", "Our own script averages the atoms' charges, and gives any maximum of the density on a bond between two like atoms of a non-metal or metalloid to those atoms.", "Electrons between the atoms, as in an electride, count as an atom's unless the density has a maximum there."], "structure": {"cell": {"a": 4.274, "b": 17.741, "c": 4.303}, "sites": [["La", "4i", 0, 0.3573, 0], ["Cu", "4j", 0, 0.0749, 0.5], ["Ga", "2a", 0, 0, 0], ["Ga", "2c", 0.5, 0, 0.5], ["Ga", "4j", 0, 0.2129, 0.5]], "relaxed_in": "r²SCAN", "starting_structure": "a calculated one from the Open Quantum Materials Database"}, "values": {"mean_charges_e": {"La": 1.48, "Cu": -0.52, "Ga": -0.48}, "charges_of_unlike_sites_e": {"Ga1": -0.28, "Ga2": -0.27, "Ga3": -0.69}, "mean_basin_volumes_Å3": {"La": 22.9, "Cu": 16.4, "Ga": 21.1}}, "ground_state": {"method": "r²SCAN", "program": "our DFT code", "energy_above_hull_meV_per_atom": 40, "magnetic_order": "none"}, "run_times": {"this_property": ["Our DFT code, r²SCAN single point with Bader charges (8 atoms, 540 k-points): 41 s on 4 vCPUs (AMD EPYC)."]}}